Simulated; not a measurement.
{"formula": "Zr3CoNiRhAl3", "space_group": "P-6", "property": "Bader charges", "method": {"name": "r²SCAN, with Bader's analysis of the density", "program": "our DFT code", "known_error": "In our tests on over 100 crystals, our DFT code's and VASP's mean charges of an element differed by 0.01 e in the median, and by about 0.3 e at most, in perchlorates, where our DFT code's match a calculation with all the electrons."}, "notes": ["A Bader charge is not an oxidation state: in a salt it's usually smaller, and in an alloy it also counts how the atoms share the space.", "Our own script averages the atoms' charges, and gives any maximum of the density on a bond between two like atoms of a non-metal or metalloid to those atoms.", "Electrons between the atoms, as in an electride, count as an atom's unless the density has a maximum there.", "The remaining notes are on the crystal's structure and ground state.", "r²SCAN puts the magnetic metals Cr, Fe and Co too low in energy beside many of their compounds, so one that has been made can seem unstable, most of all where that element is among its competing phases.", "r²SCAN can give a metal moments that are too large, or that the real one lacks, and can choose the wrong order."], "caution": "The crystal's structure or ground state is in some doubt; see the notes after the results.", "structure": {"cell": {"a": 7.037, "c": 3.407}, "sites": [["Zr", "3j", 0.3247, 0.0712, 0], ["Co", "1b", 0, 0, 0.5], ["Ni", "1c", "1/3", "2/3", 0], ["Rh", "1f", "2/3", "1/3", 0.5], ["Al", "3k", 0.0864, 0.6669, 0.5]], "relaxed_in": "r²SCAN", "starting_structure": "a calculated one from the Open Quantum Materials Database"}, "values": {"mean_charges_e": {"Zr": 1.5, "Co": -1.92, "Ni": -2.99, "Rh": -2.51, "Al": 0.97}, "mean_basin_volumes_Å3": {"Zr": 14.2, "Co": 20.4, "Ni": 24.4, "Rh": 25.7, "Al": 11.0}}, "ground_state": {"method": "r²SCAN", "program": "our DFT code", "energy_above_hull_meV_per_atom": 2, "magnetic_order": "ferromagnetic", "kind_of_order_is_decided_in_this_method": false}, "notes_on_the_results": {"notes": ["The remaining notes are on the crystal's structure and ground state.", "The magnetic order is undecided, since the lowest states are too close to rank with confidence."]}, "run_times": {"this_property": ["Our DFT code, r²SCAN single point with Bader charges (9 atoms, 768 k-points, spin-polarised): 46 s on 16 vCPUs (AMD EPYC)."]}}